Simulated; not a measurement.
{"step": "cyclo[CH(SiCl3)CHCHCHCH]* → cyclo[CH(SiCl2)CHCHCHCH]* + Cl*", "face": "Ti₅Si₃(0001)", "about": "Part of a network of reactions for the thermal atomic layer deposition of Ti5Si3 on itself. The slab was cut from the crystal at rev-vdW-DF2's lattice (a = 7.444, c = 5.105 Å), and is 7.7 Å thick, with its lowest 53% of atoms held and Si and Ti outermost. In rev-vdW-DF2 it had the lowest surface energy of 13 endings of 3 low-index faces that aren't polar, each in its smallest cell, at chemical potentials midway between those of the film's equilibria with its two neighbouring solids. It's a magnet in rev-vdW-DF2, with up to 0.3 μB on an atom, and the learned potentials that proposed its structures take no spin. In rev-vdW-DF2's tests of this slab with Cl, CO and an adatom, a finer k-mesh than the energies' moved an energy of adsorption by up to 0.005 eV (0.2%), and more held layers by 0.08 eV (3.8%), where the percentages are of those energies' mean size. The moments lie in the slab's held underside, and the calculated crystal has none. They vary by a few μB a cell with the method and the k-mesh, at little cost in energy. r²SCAN+rVV10 would make the clean slab a stronger magnet, and 10 meV an atom lower than without spin, but that state isn't used.", "method": "Plane-wave PAW DFT in our DFT code. rev-vdW-DF2 made the structures and vibrations, from starts that learned potentials proposed, and r²SCAN+rVV10, optB88-vdW and RPBE are single points on those structures. optB88-vdW is close kin to rev-vdW-DF2, so their agreement shows little, and RPBE has no dispersion, so it binds large fragments too weakly. A star marks what is adsorbed. Each fragment is alone in its cell on a clean face, where a film that grows is crowded and rough. Energies are electronic, with no zero-point energy unless they say so. The slab is Ti54Si36, with its lowest 48 atoms held, in a cell of 1.44 nm² by 27.5 Å, with a dipole correction. Its k-mesh is 2×2 shifted for structures and 3×3 shifted for energies, which are extrapolated from a Gaussian smearing of 0.2 eV. Each energy had a search for lower electronic states. rev-vdW-DF2's also tested for a magnet, and the other methods have spin only where it found one. Wavenumbers are with the slab held still, so by the reduced mass the stretch of a bond to one of its atoms is too low, by up to about half where that atom is much the lighter. Reactants and products are each at their lowest found, and apart, from runs that aren't among those timed here. For a metal complex that any cycle doses, a whole silane, H2, O2, O3 and N2O, that is only among the forms in which it lands from the gas. Free molecules and solids were relaxed in rev-vdW-DF2 too, in cells and meshes of their own, and each method has one cutoff for them and the slab. Atoms count as bonded within 1.22 times the sum of their covalent radii plus 0.1 Å, and hollows of different stacking aren't told apart.", "search": "The learned potential PET-MAD began 18 scans and 40 guesses with the bonds half made, and refined the lowest, which it also tried at 24 other places. Another learned potential climbed from 32 copies of the lowest tops. DFT tried 4 of the lowest paths, and a lower one may exist. Moves between sites and conformers are taken to be faster than the step. One calculator jumped between all these structures, which is the likely cause of any warning on its trajectory's energy.", "known_errors": ["Against 15 barriers of small molecules on Ru, Rh, Ir and NiAl, derived from measurements (three are those of functionals that match molecular beams, one of them RPBE), the mean absolute error was 0.41 eV (46% of the mean size) in rev-vdW-DF2, 0.50 (55%) in r²SCAN+rVV10, 0.35 (39%) in optB88-vdW and 0.16 (18%) in RPBE. On average rev-vdW-DF2 put the 7 from the gas 0.56 eV (77%) too low, the 5 splittings on the surface 0.29 eV (31%) too low and the 3 recombinations 0.28 eV (22%) too high. In rev-vdW-DF2, 29 differences between them of over 0.2 eV (0.87 on average) were 58% off, and 86% had the right sign. So rev-vdW-DF2 missed our pass mark (0.2 eV and 25%, with differences under 50% off and 85% right in sign). RPBE met it. Trends between faces are barely tested. No measured case had a halogen, a precursor or a large ligand, or was on Mo or a silicide.", "A random 162 steps were searched again on PET-MAD alone, about three times as hard and from another seed. In rev-vdW-DF2 its top was over 0.1 eV lower (about 14% of a typical barrier) in 24, and that much higher in 11. Only 10 of the lower ones were converged saddles that lead to the products, and those were at most 0.5 eV lower.", "As a test of the program alone, VASP made r²SCAN+rVV10 single points on the same structures for 1099 steps of smaller fragments without spin. Its barriers differed from our DFT code's by a mean 0.004 eV (0.6% of their mean size), and by at most 0.03."], "outcome": "The top is a saddle that was converged on DFT's forces, with a negative curvature along its mode. DFT relaxations from its two sides gave the structures before and after it. Those could stop at 0.05 eV/Å, so either may be a shelf and no true minimum.", "top_above_the_reactants_eV": {"rev-vdW-DF2": 0.49, "r²SCAN+rVV10": 0.58, "optB88-vdW": 0.41, "RPBE": 0.68, "range": "0.27 eV, 50% of their mean size (0.17 eV without RPBE)"}, "top_above_the_free_molecule_eV": {"rev-vdW-DF2": -1.81, "r²SCAN+rVV10": -1.81, "optB88-vdW": -1.77, "RPBE": 0.14, "range": "1.95 eV, 141% of their mean size (0.04 eV without RPBE)", "signs": "differ, but only by RPBE's"}, "reaction_energy_eV": {"rev-vdW-DF2": -2.85, "r²SCAN+rVV10": -2.84, "optB88-vdW": -2.68, "RPBE": -2.07, "range": "0.78 eV, 30% of their mean size (0.17 eV without RPBE)", "signs": "agree"}, "rates": {"about": "By transition-state theory, at kT/h over the highest in free energy of the top and the two sides, with no tunnelling, diffusion or count of equivalent paths. Where two fragments meet, a constant is per site, and is to be multiplied by both coverages. The adsorbate's atoms vibrate harmonically on a rigid slab, with imaginary modes and those under 50 cm⁻¹ raised to that, which understates the entropy of what is loosely bound.", "°C": [200, 300, 400], "forward": {"rev-vdW-DF2_zero_point_change_to_the_top_eV": -0.05, "rev-vdW-DF2_prefactor_over_the_top_at_300_°C_per_s": "4.2e+12", "log10_rate_constant_per_s": {"rev-vdW-DF2": [7.9, 8.8, 9.4], "r²SCAN+rVV10": [7.0, 8.0, 8.7], "optB88-vdW": [8.7, 9.4, 10.0], "RPBE": [5.9, 7.1, 8.0], "range": [2.8, 2.3, 2.0], "range_without_RPBE": [1.7, 1.4, 1.3]}}, "backward": {"rev-vdW-DF2_zero_point_change_to_the_top_eV": -0.02, "rev-vdW-DF2_prefactor_over_the_top_at_300_°C_per_s": "1.1e+13", "log10_rate_constant_per_s": {"rev-vdW-DF2": [-22.3, -16.1, -11.8], "r²SCAN+rVV10": [-23.1, -16.8, -12.3], "optB88-vdW": [-19.7, -14.0, -10.0], "RPBE": [-16.1, -11.0, -7.4], "range": [7.0, 5.8, 4.9], "range_without_RPBE": [3.4, 2.8, 2.3]}}, "from_the_gas": {"about": "Of an ideal gas that is trapped at every collision, and then either leaves or takes this step, on 15 sites a nm².", "collisions_per_site_and_s_at_10_Pa": [5700.0, 5200.0, 4800.0], "log10_chance_per_collision": {"rev-vdW-DF2": [0.0, 0.0, 0.0], "r²SCAN+rVV10": [0.0, 0.0, 0.0], "optB88-vdW": [0.0, 0.0, 0.0], "RPBE": [-7.4, -7.1, -6.9], "range": [7.4, 7.1, 6.9], "range_without_RPBE": [0.0, 0.0, 0.0]}}}, "in_rev-vdW-DF2": {"apart": {"cyclo[CH(SiCl3)CHCHCHCH]*": "C to 1 Ti (×2); H to 1 Ti; C to 1 Si and 1 Ti; C to 2 Ti (×2)", "Cl*": "Cl to 3 Ti", "cyclo[CH(SiCl2)CHCHCHCH]*": "Cl to 1 Ti (×2); Si to 3 Si and 3 Ti; C to 1 Si and 2 Ti; C to 2 Ti; C to 1 Ti (×2)"}, "along_the_path": {"before": {"eV_against_the_top_on_the_structures_mesh": -0.36, "parting_Si2–Cl4_Å": 2.12, "bonded": "Cl to 1 Ti; C to 1 Ti (×2); C to 3 Ti; H to 1 Ti"}, "top": {"eV_against_the_top_on_the_structures_mesh": 0.0, "parting_Si2–Cl4_Å": 2.33, "bonded": "Cl to 1 Ti; C to 1 Ti (×2); C to 3 Ti; H to 1 Ti"}, "after": {"eV_against_the_top_on_the_structures_mesh": -2.36, "parting_Si2–Cl4_Å": 3.58, "bonded": "Si to 1 Si and 1 Ti; Cl to 3 Ti; C to 1 Ti (×2); C to 3 Ti"}}, "at_the_top": {"bonds_to_the_slab_Å": {"Cl4–Ti(s)": [2.42], "C9–Ti(s)": [2.35], "C11–Ti(s)": [2.34, 2.4, 2.45], "H12–Ti(s)": [2.02], "C13–Ti(s)": [2.15]}, "own_bonds_Å": {"Cl1–Si2": 2.13, "Si2–Cl3": 2.09, "Si2–Cl4": 2.33, "Si2–C5": 2.0, "C5–C7": 1.47, "C7–C9": 1.36, "C9–C11": 1.5, "C11–H12": 1.14, "C5–C13": 1.48, "C11–C13": 1.51}, "bader_charge_e": -1.29, "bader_charges_e": {"Cl1": -0.73, "Si2": 2.14, "Cl3": -0.75, "Cl4": -0.67, "C5": -0.47, "C7": -0.02, "C9": -0.19, "C11": -0.47, "C13": -0.3}, "work_function_eV": {"clean": 4.54, "with_it": 4.67}, "d_band_centre_of_the_bonded_atoms_when_clean_eV": 0.95, "moment_of_the_cell_μB": {"clean": 2.07, "with_it": 2.02}, "largest_move_of_a_slab_atom_Å": 0.22, "wavenumbers_cm-1": "75i 42 60 65 91 120 126 148 170 173 209 235 254 290 329 343 414 467 504 574 681 707 751 801 873 882 884 928 988 1013 1076 1094 1158 1209 1236 1314 1510 2479 2924 2971 3000 3111", "structure_Å": "Cl1 0.00 0.00 4.91; Si2 0.69 -0.34 2.93; Cl3 1.44 -2.29 2.99; Cl4 -1.52 -0.71 2.30; C5 2.27 0.86 3.11; H6 2.55 0.49 4.11; C7 1.76 2.24 3.12; H8 0.95 2.59 3.75; C9 2.44 3.00 2.21; H10 2.32 4.09 2.12; C11 3.51 2.23 1.51; H12 4.53 2.69 1.74; C13 3.35 0.84 2.08; H14 4.26 0.28 2.34; Ti(s) -1.51 -0.67 -0.12; Ti(s) 1.83 3.07 -0.06; Ti(s) 3.41 0.38 -0.01; Ti(s) 4.87 3.00 -0.23"}}, "notes": ["cyclo[CH(SiCl3)CHCHCHCH]* is taken as it lands from the gas, with no full bond from its Si to the slab. A form with one may be much lower, and may be the one in which it lands on another face."], "doubts": ["Some of these results are doubtful; see the notes after them."], "notes_on_the_results": {"doubts": ["cyclo[CH(SiCl3)CHCHCHCH]* has no spin in r²SCAN+rVV10, which would make the slab a stronger magnet. Its energy includes rev-vdW-DF2's change with spin less the clean slab's, of -0.01 eV.", "cyclo[CH(SiCl3)CHCHCHCH]* had the program's warning on its electronic state: unconfirmed state.", "Cl* has no spin in r²SCAN+rVV10, which would make the slab a stronger magnet. Its energy includes rev-vdW-DF2's change with spin less the clean slab's, of -0.03 eV.", "Cl* had the program's warning on its electronic state: unconfirmed state.", "cyclo[CH(SiCl2)CHCHCHCH]* has no spin in r²SCAN+rVV10, which would make the slab a stronger magnet. Its energy includes rev-vdW-DF2's change with spin less the clean slab's, of -0.06 eV.", "cyclo[CH(SiCl2)CHCHCHCH]* had the program's warning on its electronic state: changed order, unconfirmed state.", "The top has no spin in r²SCAN+rVV10, which would make the slab a stronger magnet. Its energy includes rev-vdW-DF2's change with spin less the clean slab's, of -0.02 eV.", "The top had the program's warning on its electronic state: unconfirmed state."]}, "run_times": ["a search for a fragment's poses with the learned potential PET-MAD (104 atoms): 1,471 s on 16 vCPUs (AMD EPYC).", "a search for a step's saddles with the learned potential PET-MAD (104 atoms): 1,790 s on 16 vCPUs (AMD EPYC).", "rev-vdW-DF2 search for a saddle and its ends in our DFT code, with the learned potential PET-MAD choosing the steps, 2 runs (104 atoms): 2,285 to 3,937 s each on 16 vCPUs (AMD EPYC, Intel Xeon).", "rev-vdW-DF2 relaxation of a slab in our DFT code (90 atoms): 360 s on 16 vCPUs (AMD EPYC).", "rev-vdW-DF2 single point on a slab in our DFT code, with a search for lower electronic states, 4 runs (90 to 104 atoms): 103 to 3,225 s each on 16 vCPUs (AMD EPYC, Intel Xeon).", "r²SCAN+rVV10 single point on a slab in our DFT code, with a search for lower electronic states, 2 runs (90 to 104 atoms): 168 to 498 s each on 16 vCPUs (AMD EPYC, Intel Xeon).", "optB88-vdW single point on a slab in our DFT code, with a search for lower electronic states (90 atoms): 2,312 s on 16 vCPUs (Intel Xeon).", "RPBE single point on a slab in our DFT code, with a search for lower electronic states (90 atoms): 973 s on 16 vCPUs (AMD EPYC).", "searches for saddles and their ends with a learned potential, and not DFT (104 atoms): 36 s on one shared H100.", "rev-vdW-DF2 single point on a slab in our DFT code, with a search for lower electronic states (104 atoms): 1,966 s on 32 vCPUs (Intel Xeon).", "optB88-vdW single point on a slab in our DFT code, with a search for lower electronic states (104 atoms): 948 s on 32 vCPUs (Intel Xeon).", "RPBE single point on a slab in our DFT code, with a search for lower electronic states (104 atoms): 531 s on 32 vCPUs (AMD EPYC).", "rev-vdW-DF2 force constants of an adsorbate by finite differences in our DFT code, 3 runs (104 atoms): 1,217 to 2,128 s each on 16 vCPUs (AMD EPYC)."]}